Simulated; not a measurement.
{"formula": "Rb2HgF6", "space_group": "Fm-3m", "property": "relaxed structure and formation energy", "method": {"name": "r²SCAN", "program": "our DFT code", "known_error": "On oxides and halides in our tests, it missed measured formation enthalpies by 0.07 eV per atom and volumes by 1% on average. Its competing phases and elements may have used any of our builds. Put on one zero, their energies agreed within 0.13 meV per atom in nine of ten, but about one magnetic run in fifty ended in another state."}, "notes": ["A learned potential took the relaxation's first steps, and DFT finished it. No distortion of lower symmetry was looked for, except any that an order of spins or orbitals brings, so the crystal may be unstable against one.", "The values with spin–orbit coupling rest on a further run, with no atom moved and the spins started along c. All the others leave it out. In our tests on six compounds, our DFT code and VASP differed by 0.01 eV per atom on average in the coupling's effect on the formation energy.", "The hull is built from a list of measured and predicted phases of these elements, in the same method. Most of those were relaxed by a learned potential and then loosely by DFT, which in a few left the potential's cell as it was.", "The formation energy is relative to bcc Rb, solid Hg and F₂ molecules.", "Its gap is called direct or indirect in the zone of the magnetic cell, which is twice as large as the crystal's primitive cell and folds its bands.", "r²SCAN can choose the wrong magnetic order, or give one to a crystal that really has none."], "structure": {"cell": {"a": 8.693}, "sites": [["Rb", "8c", 0.25, 0.25, 0.25], ["Hg", "4a", 0, 0, 0], ["F", "24e", 0.2384, 0, 0]], "relaxed_in": "r²SCAN", "before_relaxation": {"source": "a calculated one, made by putting other elements into a structure from the Materials Project or the Crystallography Open Database and relaxing it with the learned potential PET-OMat", "space_group": "Fm-3m", "cell": {"a": 8.931}, "sites": [["Rb", "8c", 0.25, 0.25, 0.25], ["Hg", "4a", 0, 0, 0], ["F", "24e", 0.2369, 0, 0]]}}, "values": {"formation_energy_eV_per_atom": -1.989, "energy_above_hull_meV_per_atom": 22, "cohesive_energy_eV_per_atom": 2.79, "band_gap_eV": 1.08, "gap_is_direct": false, "least_direct_gap_eV": 1.16, "density_g_per_cm3": 4.91, "volume_Å3_per_atom": 18.25, "magnetic_order": "antiferromagnetic", "kind_of_order_is_decided_in_this_method": true, "net_moment_μB_per_formula_unit": 0.0, "formation_energy_with_spin_orbit_eV_per_atom": -2.002, "band_gap_with_spin_orbit_eV": 1.05, "dimensions_of_bonding": 3, "is_polar": false, "nearest_neighbours_Å": {"Hg–F": 2.07, "Rb–F": 3.08}, "neighbours": {"Rb": "12 F at 3.08 Å [RbF₁₂ cuboctahedron]", "Hg": "6 F at 2.07 Å [HgF₆ octahedron]", "F": "1 Hg at 2.07 Å and 4 Rb at 3.08 Å"}, "shortest_distances_of_other_pairs_Å": {"Rb–Hg": 3.76}, "lowest_mixture_of_other_formulas": [{"formula": "RbHgF4", "space_group": "C2/c", "share_of_atoms": 0.667, "formation_energy_eV_per_atom": -1.924, "structure_is_from": "Alexandria"}, {"formula": "RbF2", "space_group": "I4/mmm", "share_of_atoms": 0.333, "formation_energy_eV_per_atom": -2.038, "structure_is_from": "Alexandria"}], "energy_above_that_mixture_meV_per_atom": -27}, "notes_on_the_results": {"notes": ["The crystal lies 22 meV per atom above another structure of this formula, one from OQMD in space group P-3m1. That structure has a formation energy of −2.011 eV per atom and 17.2 Å³ per atom, and is listed with 9 atoms in its primitive cell. On its own mesh of k-points, that structure's gap is 1.1 eV in r²SCAN (a full calculation may find another magnetic order, and a gap that differs by about 1 eV).", "At its size, the gap in r²SCAN is typically 20 to 40% too narrow, by our tests, and can be under half the real one."]}, "run_times": {"relaxation_and_ground_state": ["The learned potential PET-MAD, first guess at the structure, which DFT may not use (9 atoms): 12 s on 4 vCPUs (AMD EPYC).", "Our DFT code, r²SCAN single point, 7 runs: from 5 s (9 atoms, 4×4×4 k-mesh, light settings) to 18 s (18 atoms, 108 k-points, spin-polarised) on 4 vCPUs (AMD EPYC), summing to 63 s.", "Our DFT code, r²SCAN relaxation (9 atoms, 5×5×5 k-mesh, spin-polarised, 5 steps): 13 s on 4 vCPUs (AMD EPYC).", "Our DFT code, r²SCAN single point with band energies, 2 runs (18 atoms, 108 k-points, spin-polarised): 13 s (bands at 12 k-points) and 26 s (bands at 44 k-points) on 16 vCPUs.", "Our DFT code, r²SCAN single point with band energies (18 atoms, 36 k-points, bands at 12 k-points, spin-polarised): 20 s on 4 vCPUs (AMD EPYC).", "Our DFT code, r²SCAN+SOC single point with band energies (18 atoms, 36 k-points, bands at 12 k-points): 20 s on 16 vCPUs (AMD EPYC).", "Together these used 23 vCPU-minutes."]}}